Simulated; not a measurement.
{"formula": "PdSe", "space_group": "P4_2/mbc", "property": "relaxed structure and ground state", "method": {"name": "LDA", "program": "dft", "in_general": "The crystal is relaxed with density functional theory in a plane-wave PAW code, using LDA, the local density approximation, with spin. DFT starts from a learned potential's guess (PET-MAD or PET-OMat) where that lies near the starting structure, and from the starting structure too where the guess goes far. A few collinear magnetic orders are tried wherever a moment survives, and the relaxation keeps the starting symmetry unless such an order lowers it. All this is at 0 K, for perfectly ordered crystals, without zero-point energy, spin–orbit coupling, a Hubbard U or long-range dispersion forces.", "caveats": ["Its PAW files were made for PBE, and in tests two programs' LDA formation energies typically differed by 0.01 eV per atom, and by 0.02 in oxides."]}, "structure": {"cell": {"a": 11.474, "c": 6.934}, "sites": [["Pd", "8g", 0.1132, 0.6132, 0.25], ["Pd", "8h", 0.046, 0.1284, 0], ["Pd", "8h", 0.2307, 0.3566, 0], ["Se", "8g", 0.4037, 0.9037, 0.25], ["Se", "16i", 0.1097, 0.8232, 0.2241]], "relaxed_in": "LDA", "starting_structure": "a measured one from the Crystallography Open Database", "before_relaxation": {"space_group": "P4_2/mbc", "cell": {"a": 11.565, "c": 6.998}, "sites": [["Pd", "8g", 0.1126, 0.6126, 0.25], ["Pd", "8h", 0.0451, 0.1307, 0], ["Pd", "8h", 0.2318, 0.3578, 0], ["Se", "8g", 0.4033, 0.9033, 0.25], ["Se", "16i", 0.1101, 0.823, 0.2248]]}}, "values": {"volume_Å3_per_atom": 19.02, "density_g_per_cm3": 8.09, "formation_energy_eV_per_atom": -0.328, "band_gap_eV": 0.15, "least_direct_gap_eV": 0.28, "magnetic_order": "none"}, "measured": ["Measured at 153 K: a = 11.565 Å and c = 6.998 Å (Zeitschrift für Kristallographie - New Crystal Structures 216, 485, 2001; COD 8101145). The relaxed volume is 2.5% smaller. In the measured cell, the relaxed fractional coordinates put every atom within 0.03 Å of its measured place."], "notes_on_the_results": {"notes": ["Relaxed PdSe: space group P4_2/mbc, 48 atoms in the primitive cell, 19.02 Å³ per atom, 8.09 g/cm³", "Neighbours: Pd1 has 4 Se (2 at 2.41 and 2 at 2.42 Å) [PdSe₄ square, angles 81 to 94°]. Pd2 has 4 Se (2 at 2.43 and 2 at 2.44 Å) and 1 Pd at 3.13 Å [PdSe₄ square, angles 79 to 103°]. Pd3 has 4 Se (2 at 2.38 and 2 at 2.43 Å) [PdSe₄ square, angles 79 to 93°]. Se1 has 4 Pd (2 at 2.38 and 2 at 2.41 Å). Se2 has 4 Pd (1 at 2.42, 2 at 2.43 and 1 at 2.44 Å).", "Formation energy: −0.328 eV per atom, from fcc Pd (space group Fm-3m) and trigonal Se (space group P3_121).", "Magnetism: no moments survive from a start with parallel spins.", "Band gap (LDA): 0.15 eV, indirect, from Γ to a point near k = (0, 0, 0.33). The least direct gap is 0.28 eV, at a point near k = (0, 0, 0.4). Here k is in the reciprocal axes of the conventional cell."]}, "run_times": {"this_calculation": ["The learned potential PET-MAD, first guess at the structure, which DFT may not use (48 atoms): 14 s on 4 vCPUs (AMD EPYC).", "LDA single point, 3 runs (48 atoms): from 3.3 min (16 k-points, light settings) to 4.7 min (16 k-points, spin-polarised, light settings) on 4 vCPUs (Intel Xeon), summing to 12 min.", "LDA single point, 2 runs (48 atoms): 25 s (54 k-points) and 41 s (64 k-points) on 16 vCPUs (AMD EPYC).", "LDA relaxation (48 atoms, 24 k-points, 4 steps): 34 s on 16 vCPUs (AMD EPYC).", "LDA single point with band energies, 3 runs (48 atoms, 24 k-points): from 17 s (bands at 5 k-points) to 28 s (bands at 25 k-points) on 16 vCPUs (AMD EPYC), summing to 72 s.", "Together these used 94 vCPU-minutes."]}}